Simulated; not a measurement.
{"subject": "Diffusion of one Ni adatom at an A step (with a square microfacet) of Pt(111)", "series": ["Adatoms at an A step (with a square microfacet) of Pt(111), in which the adatom changes", "Ni adatoms at an A step (with a square microfacet) of metals' close-packed faces, in which the substrate's metal changes"], "substrate": "The cell has Pt₈₀ and one adatom, in 11.08 × 11.42 Å at 90°, and is 24.5 Å high. It was cut from the fcc crystal (a = 3.918 Å in PBEsol), with close-packed rows along x, and its lowest 40 atoms are held. The slab is the vicinal (3 2 2) face, whose straight steps have no kinks and lie only four or five rows apart. The clean slab was relaxed in each semilocal method, also from one random shake, which found nothing lower by over 0.02 eV. No other reconstruction was tried, whatever the real face does.", "method": {"PBEsol": "Plane-wave PAW in the DFT code, with a cutoff of 420 eV (the middle of a smooth one), 3 × 3 k-points centred on Γ, Gaussian smearing of 0.15 eV extrapolated to zero, and a dipole correction. Spin is collinear, with a free moment. Each site and saddle is converged to 0.03 eV/Å on DFT's own forces, and each saddle's DFT curvature along its path is negative or nearly zero, unless a doubt says otherwise. Forces had an SCF tolerance of 1e-6 eV an atom, which is looser than the default. Each energy had the default, and the program's search for lower electronic states. In a magnetic slab that search keeps the order of the slab's moments.", "r²SCAN+rVV10": "Converged in the same way at its own lattice constant (+0.2%), with a cutoff of 570 eV. Its points began at PBEsol's, and it had no search of its own for other sites or paths.", "RPBE": "Converged in the same way at its own lattice constant (+1.9%), with a cutoff of 420 eV. PBEsol's points didn't give its barriers, so it had a search of its own, from those paths.", "search": "The learned potential PET-OMat-S v1.0.0 and then PET-OMAD-S v1.0.0, corrected to this case's 42 PBEsol points, proposed the structures. From 19 unlike places it found 6 sites and traced 5 paths between sites, and 3 exchanges with one surface atom, of which DFT followed the lowest if it came within about 0.6 eV of the hops. Every energy here is DFT's, but which sites a saddle joins, and the stability of each point in other directions, rest on that corrected potential.", "left_out": "The energies have no zero-point or thermal part, and no spin–orbit coupling. The cell is neutral, and the surface has no defects but those named."}, "known_errors": ["Against 5 measured barriers along steps, r²SCAN+rVV10's median error is 35% (0.27 eV), and against 10 measured Ehrlich–Schwoebel barriers it is 0.15 eV (120% of their mean size), with 0.68 eV the worst. PBEsol's are 39% and 136%, and RPBE's 30% and 98%. Always guessing the median measured value would err by 18% and 0.05 eV (44%), so both miss our marks. It was noticed afterwards that one measured descent probably counts from a trap at the step's brink. Counted so, r²SCAN+rVV10's median error falls to 0.10 eV (85%), which still misses. Real steps have kinks, at which descent can be easier. On flat faces, mostly of metals, r²SCAN+rVV10's barriers have a median error of 26% against 87 measurements, which misses our mark of 20%.", "Against 26 measured adsorption energies of metal atoms, nearly all on metals, r²SCAN+rVV10's median error is 26% (0.53 eV; always guessing the measured median gives 15%), and it binds too strongly in 21. That misses our mark of 10%.", "A harder search from other starts, begun on another potential, was made for 7 random cases of this sort (1 slower one had not ended, and may do worse). It changed none of 27 barriers by over 0.03 eV, and 1 more had a value in only one of the searches. Rearranged structures are only met by chance, and it met one over 0.1 eV below the usual search's lowest in none of those cases.", "In 4 random cases at steps, one more layer with a finer k-mesh and more vacuum changed barriers by a mean of 0.02 eV (4% of their mean size) and at most 0.05 eV, and adsorption energies by a mean of 0.01 eV (1% or less of their mean size) and at most 0.01 eV. It changed one case's Ehrlich–Schwoebel barriers by more, from +0.09 to -0.06 eV by a hop, and from -0.07 to -0.16 by exchange. Wider terraces weren't tried. "], "meanings": "An adsorption energy is from the clean slab and the free atom, and is negative where the atom binds. The terrace's hop runs along the step, between the first and second rows behind the edge's own. A barrier for descending counts from the lowest site at the brink, or from the terrace's if the brink has none. An Ehrlich–Schwoebel barrier is the descent's saddle less that of the terrace's hop. In an exchange the adatom takes the place of an atom of the edge, and pushes it out to the step's foot. Exchange on the terrace and along the foot isn't covered, though on some (100) faces it is the terrace's easier move.", "doubts": ["Some of these results are doubtful; see the notes after them."], "energies_eV": {"barrier for hopping on the terrace": {"PBEsol": 0.239, "r²SCAN+rVV10": 0.256, "RPBE": 0.221}, "barrier for hopping along the step's foot": {"PBEsol": 0.812, "r²SCAN+rVV10": 0.675, "RPBE": 0.664}, "barrier for descending by a hop": {"PBEsol": 0.483, "r²SCAN+rVV10": 0.505, "RPBE": 0.41}, "Ehrlich–Schwoebel barrier, by a hop": {"PBEsol": 0.132, "r²SCAN+rVV10": 0.247, "RPBE": 0.114}, "barrier for descending by exchange": {"PBEsol": 0.448, "r²SCAN+rVV10": 0.471, "RPBE": 0.382}, "Ehrlich–Schwoebel barrier, by exchange": {"PBEsol": 0.096, "r²SCAN+rVV10": 0.212, "RPBE": 0.086}, "energy at the step's foot, from the terrace": {"PBEsol": -0.962, "r²SCAN+rVV10": -0.881, "RPBE": -0.724}, "adsorption energy at the step's foot": {"PBEsol": -5.257, "r²SCAN+rVV10": -4.953, "RPBE": -4.018}}, "agreement_between_methods": ["The barrier for hopping along the step's foot spans 0.148 eV among these 3 methods, or 21% of their mean size.", "The adsorption energy at the step's foot spans 1.239 eV among these 3 methods, or 26% of their mean size.", "Of descent by a hop and descent by exchange, descent by exchange is lower in PBEsol, r²SCAN+rVV10 and RPBE.", "They agree on the sign of each energy that more than one of them gives."], "rates_per_second": {"about": "At 25, 100, 250 and 400 °C, for crossing one copy of that saddle from the site that its barrier counts from, by transition-state theory with no tunnelling or recrossing. Every method takes PBEsol's prefactors, which treat the adatom alone, on a held slab, as a quantum harmonic oscillator. The prefactors haven't been checked against measurements, and an error of 0.1 eV in a barrier changes a rate 49-fold at 25 °C and 5.6-fold at 400 °C.", "hopping on the terrace": {"prefactor": "3.0e12, 3.0e12, 3.0e12, 3.0e12 (from vibrations of 3.8, 4.1 and 6.9 THz at the site, and 5.2 and 6.9 THz across the saddle)", "PBEsol": "2.7e8, 1.8e9, 1.5e10, 4.9e10", "r²SCAN+rVV10": "1.4e8, 1.0e9, 1.0e10, 3.6e10", "RPBE": "5.5e8, 3.1e9, 2.2e10, 6.6e10", "fastest_over_slowest": "3.9, 3, 2.2, 1.8"}, "hopping along the step's foot": {"prefactor": "7.4e12, 7.4e12, 7.3e12, 7.3e12 (from vibrations of 4.4, 4.9 and 6.1 THz at the site, and 2.6 and 7.0 THz across the saddle)", "PBEsol": "1.4e-1, 7.9e1, 1.1e5, 6.1e6", "r²SCAN+rVV10": "2.9e1, 5.6e3, 2.3e6, 6.4e7", "RPBE": "4.4e1, 7.9e3, 2.9e6, 7.8e7", "fastest_over_slowest": "3.2e2, 1.0e2, 27, 13"}, "descending by a hop": {"prefactor": "3.1e12, 3.1e12, 3.1e12, 3.1e12 (from vibrations of 4.0, 4.1 and 6.9 THz at the site, and 5.4 and 6.7 THz across the saddle)", "PBEsol": "2.1e4, 9.4e5, 6.9e7, 7.5e8", "r²SCAN+rVV10": "9.1e3, 4.7e5, 4.3e7, 5.2e8", "RPBE": "3.7e5, 9.1e6, 3.5e8, 2.7e9", "fastest_over_slowest": "40, 19, 8.2, 5.1"}, "descending by exchange": {"prefactor": "3.0e12, 3.0e12, 3.0e12, 3.0e12 (assumed to be that for hopping on the terrace, so these rates may be tenfold off or more)", "PBEsol": "8.0e4, 2.7e6, 1.4e8, 1.3e9", "r²SCAN+rVV10": "3.3e4, 1.3e6, 8.7e7, 8.9e8", "RPBE": "1.0e6, 2.1e7, 6.2e8, 4.1e9", "fastest_over_slowest": "32, 16, 7.2, 4.6"}}, "sites_and_saddles_in_PBEsol": {"terrace site": {"nearest_neighbours_A": "3 Pt at 2.41", "distance_beyond_the_edge's_row_A": -3.86, "height_over_the_edge's_row_A": 1.93, "most_displaced_atom_of_the_slab": "Pt, by 0.09 Å", "adatom's_Bader_charge_e": 0.39, "adatom's_Hirshfeld_moment_muB": 0.84, "cell's_moment_muB": 1.4, "change_in_the_work_function_eV": -0.45, "atoms_around_the_adatom_A": "Ni 0.00 0.00 0.00; Pt 1.45 0.39 -1.88; Pt -1.45 0.39 -1.88; Pt 0.00 -1.96 -1.41; Pt 0.00 2.67 -2.33; Pt 2.78 -1.92 -1.45; Pt -2.78 -1.92 -1.45"}, "saddle on the terrace": {"energy_over_the_terrace_site_eV": 0.239, "nearest_neighbours_A": "2 Pt at 2.34", "distance_beyond_the_edge's_row_A": -3.4, "height_over_the_edge's_row_A": 1.9, "most_displaced_atom_of_the_slab": "Pt, by 0.19 Å", "adatom's_Bader_charge_e": 0.38, "adatom's_Hirshfeld_moment_muB": 0.88, "cell's_moment_muB": 1.65, "change_in_the_work_function_eV": -0.44, "adatom's_rough_share_of_the_motion_along_the_path": 0.94, "atoms_around_the_adatom_A": "Ni 0.00 0.00 0.00; Pt 0.77 -1.59 -1.53; Pt -0.76 0.91 -2.02; Pt -2.03 -1.40 -1.42; Pt 2.04 0.80 -1.88; Pt 0.69 3.13 -2.40; Pt -0.71 -3.77 -1.18; Pt -3.48 0.84 -1.97; Pt 3.50 -1.47 -1.52; Pt -0.69 -1.25 -3.87"}, "site at the brink": {"energy_over_the_terrace_site_eV": -0.112, "nearest_neighbours_A": "1 Pt at 2.39, 2 Pt at 2.40", "distance_beyond_the_edge's_row_A": -1.41, "height_over_the_edge's_row_A": 1.86, "most_displaced_atom_of_the_slab": "Pt, by 0.10 Å", "adatom's_Bader_charge_e": 0.34, "adatom's_Hirshfeld_moment_muB": 0.62, "cell's_moment_muB": 1.07, "change_in_the_work_function_eV": -0.46, "atoms_around_the_adatom_A": "Ni 0.00 0.00 0.00; Pt 0.00 -1.85 -1.52; Pt 1.45 0.55 -1.84; Pt -1.45 0.55 -1.84; Pt 0.00 2.80 -2.32; Pt 2.78 -1.77 -1.54; Pt -2.78 -1.77 -1.54"}, "saddle of the descent by a hop": {"energy_over_the_terrace_site_eV": 0.371, "nearest_neighbours_A": "2 Pt at 2.32", "distance_beyond_the_edge's_row_A": 0.81, "height_over_the_edge's_row_A": 1.63, "most_displaced_atom_of_the_slab": "Pt, by 0.17 Å", "adatom's_Bader_charge_e": 0.31, "adatom's_Hirshfeld_moment_muB": 0.83, "cell's_moment_muB": 1.58, "change_in_the_work_function_eV": -0.46, "adatom's_rough_share_of_the_motion_along_the_path": 0.96, "atoms_around_the_adatom_A": "Ni 0.00 0.00 0.00; Pt 1.52 0.40 -1.70; Pt -1.52 0.40 -1.70; Pt 0.00 2.67 -2.07; Pt 0.00 0.49 -3.95; Pt 1.39 -1.82 -3.30; Pt -1.39 -1.82 -3.30"}, "saddle of the descent by exchange": {"energy_over_the_terrace_site_eV": 0.335, "nearest_neighbours_A": "1 Pt at 2.29, 1 Pt at 2.35, 1 Pt at 2.49, 1 Pt at 2.71", "distance_beyond_the_edge's_row_A": -0.44, "height_over_the_edge's_row_A": 1.06, "most_displaced_atom_of_the_slab": "Pt, by 1.35 Å, with its neighbours 1 Ni at 2.29, 1 Pt at 2.50, 1 Pt at 2.51, 1 Pt at 2.70 Å", "adatom's_Bader_charge_e": 0.32, "adatom's_Hirshfeld_moment_muB": 0.68, "cell's_moment_muB": 1.38, "change_in_the_work_function_eV": -0.15, "adatom's_rough_share_of_the_motion_along_the_path": 0.44, "atoms_around_the_adatom_A": "Ni 0.00 0.00 0.00; Pt -1.33 -1.70 -0.74; Pt 0.89 1.72 -1.34; Pt 2.24 -0.61 -0.90; Pt -1.89 1.50 -1.24; Pt 0.78 -0.60 -3.10; Pt -1.93 -0.61 -3.14; Pt -3.59 -0.63 -0.87; Pt -0.48 -3.03 -2.69; Pt -0.55 1.78 -3.65; Pt 3.61 1.68 -1.29"}, "site at the step's foot": {"energy_over_the_terrace_site_eV": -0.962, "nearest_neighbours_A": "2 Pt at 2.44, 2 Pt at 2.55, 1 Pt at 2.70", "distance_beyond_the_edge's_row_A": 2.23, "height_over_the_edge's_row_A": -0.16, "most_displaced_atom_of_the_slab": "Pt, by 0.15 Å", "adatom's_Bader_charge_e": 0.38, "adatom's_Hirshfeld_moment_muB": 0.85, "cell's_moment_muB": 1.76, "change_in_the_work_function_eV": -0.14, "atoms_around_the_adatom_A": "Ni 0.00 0.00 0.00; Pt 1.47 -0.08 -1.94; Pt -1.47 -0.08 -1.94; Pt 1.38 2.13 -0.25; Pt -1.38 2.13 -0.25; Pt 0.00 -2.33 -1.36; Pt 0.00 2.28 -2.55; Pt 2.79 -2.40 -1.47; Pt -2.79 -2.40 -1.47"}, "saddle along the step's foot": {"energy_over_the_terrace_site_eV": -0.149, "nearest_neighbours_A": "1 Pt at 2.33, 2 Pt at 2.61, 1 Pt at 2.72", "distance_beyond_the_edge's_row_A": 2.96, "height_over_the_edge's_row_A": -0.19, "most_displaced_atom_of_the_slab": "Pt, by 0.29 Å", "adatom's_Bader_charge_e": 0.41, "adatom's_Hirshfeld_moment_muB": 0.96, "cell's_moment_muB": 1.87, "change_in_the_work_function_eV": -0.21, "adatom's_rough_share_of_the_motion_along_the_path": 0.93, "atoms_around_the_adatom_A": "Ni 0.00 0.00 0.00; Pt 0.00 0.65 -2.23; Pt -1.37 -1.66 -1.47; Pt 1.38 -1.66 -1.47; Pt 0.00 2.69 -0.37; Pt -2.79 0.62 -1.94; Pt 2.80 0.62 -1.94; Pt -2.77 2.84 -0.38; Pt 2.78 2.84 -0.38; Pt 0.00 -4.00 -1.14"}}, "clean_surface": {"work_function_eV": {"PBEsol": 5.7, "r²SCAN+rVV10": 5.69, "RPBE": 5.43}, "largest_Hirshfeld_moment_of_an_atom_muB": {"PBEsol": 0.0, "r²SCAN+rVV10": 0.25, "RPBE": 0.0}}, "free_atom": {"moment_muB": {"PBEsol": 2.0, "r²SCAN+rVV10": 2.0, "RPBE": 2.0}}, "notes_on_the_results": {"doubts": ["The separate search in RPBE gave a lower barrier for hopping along the step's foot. Its saddle isn't quite PBEsol's, so the difference may be a missed path's, and not the functional's.", "The clean slab is magnetic in r²SCAN+rVV10 (up to 0.25 μB on an atom), but not in PBEsol and RPBE. That magnetism may be an error of the functional, which its values then carry."]}, "run_times": ["r²SCAN+rVV10 relaxation of a bulk metal in the DFT code (1 atoms): 10 s on 8 vCPUs (AMD EPYC).", "r²SCAN+rVV10 relaxation of a clean slab (80 atoms): 2,640 s on 16 vCPUs (AMD EPYC).", "PBEsol relaxation of a bulk metal in the DFT code (1 atoms): 7 s on 8 vCPUs (AMD EPYC).", "PBEsol relaxation of a clean slab, 2 runs (80 atoms): 131 to 319 s each on 16 vCPUs (AMD EPYC).", "search for sites and paths on the learned potential PET-OMat-S v1.0.0 (81 atoms): 262 s on 8 vCPUs (AMD EPYC).", "PBEsol single points that steer the search in the DFT code, 9 runs (81 atoms): 145 to 607 s each on 16 vCPUs (AMD EPYC, AMD EPYC 9755, Intel Xeon, Intel Xeon 6975P-C).", "search for sites and paths on the learned potential PET-OMAD-S v1.0.0, corrected to the DFT points so far, 8 runs (81 atoms): 142 to 546 s each on 8 vCPUs (AMD EPYC).", "PBEsol points that settle a minimum, and its search for lower states, in the DFT code, 4 runs (81 atoms): 363 to 640 s each on 16 vCPUs (AMD EPYC, Intel Xeon).", "PBEsol points that settle a saddle, and its search for lower states, in the DFT code, 4 runs (81 atoms): 717 to 1,119 s each on 16 vCPUs (AMD EPYC, Intel Xeon).", "PBEsol single point of a clean slab, with the search for lower states, in the DFT code (80 atoms): 296 s on 16 vCPUs (AMD EPYC).", "PBEsol states of a free atom in the DFT code (1 atoms): 58 s on 8 vCPUs (AMD EPYC).", "PBEsol single points for the adatom's vibrations in the DFT code, 6 runs (81 atoms): 482 to 1,008 s each on 16 vCPUs (AMD EPYC, AMD EPYC 9755, Intel Xeon).", "r²SCAN+rVV10 single point of a clean slab, with the search for lower states, in the DFT code (80 atoms): 978 s on 16 vCPUs (AMD EPYC).", "r²SCAN+rVV10 states of a free atom in the DFT code (1 atoms): 123 s on 8 vCPUs (AMD EPYC).", "r²SCAN+rVV10 points that settle a minimum, and its search for lower states, in the DFT code, 3 runs (81 atoms): 1,886 to 3,842 s each on 16 vCPUs (AMD EPYC, Intel Xeon).", "r²SCAN+rVV10 points that settle a saddle, and its search for lower states, in the DFT code, 2 runs (81 atoms): 2,881 to 3,088 s each on 16 vCPUs (AMD EPYC, Intel Xeon).", "convergence of a site or saddle in the DFT code, with no result as it ran out of memory, 2 runs: 2,819 to 3,512 s each on 16 vCPUs (AMD EPYC).", "r²SCAN+rVV10 points that settle a saddle, and its search for lower states, in the DFT code, 2 runs (81 atoms): 3,034 to 6,178 s each on 32 vCPUs (AMD EPYC, Intel Xeon).", "RPBE relaxation of a bulk metal in the DFT code (1 atoms): 8 s on 8 vCPUs (AMD EPYC).", "RPBE relaxation of a clean slab, 2 runs (80 atoms): 104 to 449 s each on 16 vCPUs (AMD EPYC).", "RPBE single point of a clean slab, with the search for lower states, in the DFT code (80 atoms): 444 s on 16 vCPUs (AMD EPYC).", "RPBE states of a free atom in the DFT code (1 atoms): 18 s on 8 vCPUs (AMD EPYC).", "RPBE points that settle a minimum, and its search for lower states, in the DFT code, 5 runs (81 atoms): 430 to 570 s each on 16 vCPUs (AMD EPYC, Intel Xeon).", "RPBE points that settle a saddle, and its search for lower states, in the DFT code, 5 runs (81 atoms): 517 to 2,445 s each on 16 vCPUs (AMD EPYC, Intel Xeon).", "RPBE single points that steer the search in the DFT code, 2 runs (81 atoms): 152 to 574 s each on 16 vCPUs (AMD EPYC 9755)."]}